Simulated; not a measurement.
{"material": "Sn(100) on CaWO₄(001) (scheelite structure)", "family": "metal films on oxides and halides", "design": {"metal": "Sn(100)", "substrate": "CaWO4(001)"}, "interface": "Sn(100) on CaWO₄(001) (scheelite structure)", "metal_structure": "β-tin", "model": "A clean film on a clean face, at 0 K. It is strained to a common cell with at least six of its atoms to a layer, and never to a smaller one or a multiple of that, even where the two lattices match, so it usually meets the face at many different sites. The work of adhesion is the work to part them, or twice the metal's surface energy if that is less. The contact angle follows from it by the Young–Dupré equation.", "method": "r²SCAN+rVV10 with PAW at 450 eV, in the DFT code. The learned potential PET-MAD searched for the face's reconstruction and the film's placing, and DFT relaxed the lowest that it found, with the ceramic's lower half held and the film's outer layers rigid. There is no dipole correction. Each material's crystal and surface energy, and an insulator's band edges, were calculated once beforehand, and aren't among this design's timed runs.", "check_against_measurements": {"summary": "The work of adhesion was compared with published wetting, mostly read at second hand (Harding 1970, Ogino 1973, Li 1992, Gladkikh 2015, and others). Nearly all is of liquid drops, whose works were divided by 0.78, the median ratio of the liquids' measured tensions to the calculated surface energies. On 46 pairs, changes were 0.73 J/m² off, against 0.84 for predicting none, but changes of substrate alone were no better than predicting none, and Fe, Co and Ni on silica came out about 1 J/m² too low. So the least change is supported only for a change of metal. A single contact angle, fitted to all pairs, does better, at 0.60. Pairs that reacted in the laboratory were left out, though some are allowed here, such as Ti on MgO. The angle was not scored, and the height and the barrier are unchecked. Three pairs that were found later, on Y₂O₃ and BaTiO₃, were missed by 0.4 to 0.6 J/m², and leave those figures nearly as they are. Only 16 of the listed crystals were compared, so the rest are unchecked, as are films of Sb, Bi and compounds.", "properties": {"work of adhesion": {"bar": "missed, with an error in a change of 0.73 J/m² where at most 0.45 was allowed, and 73% of signs right where 80% were needed", "least_change_taken_as_resolved": "0.8 J/m²"}}, "failed": {"a work of adhesion's change between two substrates": "an error in a change of 0.68 J/m², against a bar of 0.45 and 0.60 for predicting no change"}}, "warnings": ["There is no Hubbard U, and no spin unless the metal is a magnet, so electrons that pass to the oxide's cations are poorly described."], "work_of_adhesion_J_per_m2": 0.34, "work_to_part_J_per_m2": 0.34, "work_to_part_before_sides_relax_J_per_m2": 0.36, "work_to_part_by_PET_MAD_J_per_m2": 0.07, "given_back_as_sides_relax_J_per_m2": {"film": 0.01, "ceramic": 0.01}, "contact_angle_degrees": 115, "metal_surface_energy_J_per_m2": 0.59, "ceramic_surface_energy_mean_of_both_faces_J_per_m2": 0.75, "first_layer_above_highest_ceramic_atom_angstrom": 2.9, "first_layer_to_nearest_ceramic_atom": {"Sn–O": {"least_angstrom": 2.94, "mean_angstrom": 3.3, "film_atoms": 12, "film_atoms_near_the_least": 6, "near_means_within_angstrom": 0.35}, "Sn–Ca": {"least_angstrom": 3.78, "mean_angstrom": 4.35, "film_atoms": 12, "film_atoms_near_the_least": 3, "near_means_within_angstrom": 0.35}, "Sn–W": {"least_angstrom": 4.29, "mean_angstrom": 4.45, "film_atoms": 12, "film_atoms_near_the_least": 10, "near_means_within_angstrom": 0.35}}, "in_the_top_angstrom_of_a_cell_of_the_bare_face": "2 O", "area_angstrom2": 108.8, "film_principal_strains": [0.0536, -0.0699], "angle_as_laid_between_film_shortest_in_plane_bond_and_face_shortest_repeat_degrees": 12.1, "k_mesh": [3, 3, 1], "electron_barrier_with_HSE06_edges_eV": 1.25, "ceramic_HSE06_gap_on_its_mesh_eV": 5.69, "barrier_range_over_the_middle_atoms_eV": 0.16, "barrier_definition": "The bulk's HSE06 conduction edge, lined up on the electrostatic potential at the slab's middle atoms, less the slab's r²SCAN+rVV10 Fermi level. The range is the span of those atoms' line-ups. That span is between single sites of a thin, relaxed slab, and isn't the mean's error. In 173 test designs the innermost atoms alone moved the mean by at most about 0.25 eV.", "bulk_HSE06_and_r2SCAN_edges_seconds_on_16_CPUs": 57, "crystals": ["CaWO₄ is indexed in I41/a, with a = 5.217 Å, c = 11.261 Å, as DFT relaxed it. It started from the Crystallography Open Database's entry 9009627, which PET-MAD relaxed first."], "structure_relaxed_by_PET_MAD": {"cell_angstrom": [[-10.433, 0.0, 0.0], [-5.217, -10.433, 0.0], [0.0, 0.0, 33.214]], "elements": ["O", "O", "O", "O", "O", "O", "O", "O", "Ca", "Ca", "Ca", "Ca", "W", "W", "W", "W", "O", "O", "O", "O", "O", "O", "O", "O", "O", "O", "O", "O", "O", "O", "O", "O", "Ca", "Ca", "Ca", "Ca", "W", "W", "W", "W", "O", "O", "O", "O", "O", "O", "O", "O", "O", "O", "O", "O", "O", "O", "O", "O", "Ca", "Ca", "Ca", "Ca", "W", "W", "W", "W", "O", "O", "O", "O", "O", "O", "O", "O", "O", "O", "O", "O", "O", "O", "O", "O", "Ca", "Ca", "Ca", "Ca", "W", "W", "W", "W", "O", "O", "O", "O", "O", "O", "O", "O", "Sn", "Sn", "Sn", "Sn", "Sn", "Sn", "Sn", "Sn", "Sn", "Sn", "Sn", "Sn", "Sn", "Sn", "Sn", "Sn", "Sn", "Sn", "Sn", "Sn", "Sn", "Sn", "Sn", "Sn", "Sn", "Sn", "Sn", "Sn", "Sn", "Sn", "Sn", "Sn", "Sn", "Sn", "Sn", "Sn", "Sn", "Sn", "Sn", "Sn", "Sn", "Sn", "Sn", "Sn", "Sn", "Sn", "Sn", "Sn"], "positions_angstrom": [[-6.364, -4.332, 5.5], [-11.581, -4.332, 5.5], [-6.364, -9.548, 5.5], [-11.581, -9.548, 5.5], [-9.28, -0.876, 5.501], [-4.063, -0.876, 5.501], [-9.28, -6.092, 5.501], [-4.063, -6.092, 5.501], [-7.823, -2.604, 6.505], [-2.606, -2.604, 6.505], [-7.823, -7.821, 6.505], [-13.039, -7.821, 6.505], [-10.431, -5.212, 6.503], [-5.214, -5.212, 6.503], [-10.431, -10.429, 6.503], [-5.214, -10.429, 6.503], [-6.129, -1.286, 7.402], [-0.913, -1.286, 7.402], [-6.129, -6.502, 7.402], [-11.346, -6.502, 7.402], [-9.518, -3.921, 7.402], [-4.301, -3.921, 7.402], [-9.518, -9.138, 7.402], [-14.734, -9.138, 7.402], [-6.96, -3.967, 8.287], [-12.176, -3.967, 8.287], [-6.96, -9.184, 8.287], [-12.176, -9.184, 8.287], [-8.688, -1.242, 8.285], [-3.472, -1.242, 8.285], [-8.688, -6.458, 8.285], [-3.472, -6.458, 8.285], [-10.432, -2.606, 9.237], [-5.215, -2.606, 9.237], [-10.432, -7.822, 9.237], [-5.215, -7.822, 9.237], [-7.823, -5.214, 9.245], [-13.04, -5.214, 9.245], [-7.823, -10.43, 9.245], [-13.04, -10.43, 9.245], [-6.566, -0.813, 10.221], [-1.349, -0.813, 10.221], [-6.566, -6.03, 10.221], [-11.782, -6.03, 10.221], [-9.084, -4.403, 10.221], [-3.867, -4.403, 10.221], [-9.084, -9.62, 10.221], [-14.3, -9.62, 10.221], [-9.087, -1.798, 11.172], [-3.868, -1.795, 11.168], [-9.083, -7.012, 11.154], [-3.864, -7.012, 11.154], [-6.564, -3.417, 11.169], [-11.777, -3.416, 11.173], [-6.567, -8.64, 11.154], [-11.783, -8.638, 11.158], [-10.425, -5.212, 12.089], [-5.209, -5.214, 12.085], [-10.436, -10.434, 12.091], [-15.651, -10.435, 12.092], [-7.822, -2.605, 12.13], [-2.605, -2.601, 12.128], [-7.823, -7.824, 12.114], [-13.039, -7.823, 12.118], [-8.67, -3.852, 13.105], [-3.45, -3.852, 13.098], [-8.68, -9.07, 13.084], [-13.894, -9.074, 13.084], [-6.974, -1.355, 13.098], [-1.754, -1.358, 13.103], [-6.963, -6.577, 13.078], [-12.176, -6.576, 13.083], [-9.548, -1.307, 14.043], [-4.327, -1.303, 14.03], [-9.539, -6.507, 13.999], [-4.323, -6.512, 13.99], [-6.086, -3.914, 14.025], [-11.302, -3.911, 14.05], [-6.099, -9.138, 14.003], [-11.315, -9.133, 14.011], [-7.805, -5.233, 14.862], [-13.033, -5.232, 14.86], [-7.828, -10.418, 14.871], [-13.041, -10.421, 14.874], [-10.419, -2.611, 14.936], [-5.198, -2.616, 14.914], [-10.427, -7.816, 14.878], [-5.21, -7.822, 14.872], [-9.243, -3.472, 15.951], [-4.022, -3.48, 15.924], [-9.244, -8.662, 15.886], [-14.461, -8.664, 15.88], [-6.375, -1.767, 15.93], [-1.16, -1.754, 15.953], [-6.383, -6.965, 15.881], [-11.598, -6.955, 15.889], [-16.721, -9.167, 18.858], [-14.1, -3.919, 18.853], [-14.089, -10.883, 18.706], [-11.489, -5.694, 18.823], [-19.324, -7.451, 18.88], [-21.942, -12.65, 18.911], [-16.986, -12.334, 18.866], [-14.381, -7.127, 18.853], [-14.407, -14.058, 18.831], [-11.757, -8.846, 18.88], [-19.608, -10.631, 18.72], [-17.008, -5.387, 18.778], [-19.296, -10.916, 21.707], [-16.687, -5.688, 21.752], [-16.668, -12.648, 21.855], [-14.076, -7.43, 21.815], [-11.461, -9.173, 21.822], [-8.854, -3.965, 21.831], [-17.042, -8.827, 21.809], [-19.661, -14.033, 21.838], [-14.419, -10.567, 21.684], [-11.833, -5.33, 21.784], [-19.656, -7.078, 21.83], [-22.27, -12.288, 21.868], [-16.525, -9.218, 24.78], [-13.917, -4.002, 24.78], [-13.917, -10.957, 24.78], [-11.308, -5.74, 24.78], [-19.133, -7.479, 24.78], [-21.742, -12.696, 24.78], [-17.177, -12.261, 24.78], [-14.569, -7.045, 24.78], [-14.569, -14.0, 24.78], [-11.96, -8.784, 24.78], [-19.785, -10.522, 24.78], [-17.177, -5.306, 24.78], [-19.133, -10.957, 27.714], [-16.525, -5.74, 27.714], [-16.525, -12.696, 27.714], [-13.917, -7.479, 27.714], [-11.308, -9.218, 27.714], [-8.7, -4.002, 27.714], [-17.177, -8.784, 27.714], [-19.785, -14.0, 27.714], [-14.569, -10.522, 27.714], [-11.96, -5.306, 27.714], [-19.785, -7.045, 27.714], [-22.394, -12.261, 27.714]]}, "structure_relaxed_by_DFT": {"cell_angstrom": [[-10.433, 0.0, 0.0], [-5.217, -10.433, 0.0], [0.0, 0.0, 33.214]], "elements": ["O", "O", "O", "O", "O", "O", "O", "O", "Ca", "Ca", "Ca", "Ca", "W", "W", "W", "W", "O", "O", "O", "O", "O", "O", "O", "O", "O", "O", "O", "O", "O", "O", "O", "O", "Ca", "Ca", "Ca", "Ca", "W", "W", "W", "W", "O", "O", "O", "O", "O", "O", "O", "O", "O", "O", "O", "O", "O", "O", "O", "O", "Ca", "Ca", "Ca", "Ca", "W", "W", "W", "W", "O", "O", "O", "O", "O", "O", "O", "O", "O", "O", "O", "O", "O", "O", "O", "O", "Ca", "Ca", "Ca", "Ca", "W", "W", "W", "W", "O", "O", "O", "O", "O", "O", "O", "O", "Sn", "Sn", "Sn", "Sn", "Sn", "Sn", "Sn", "Sn", "Sn", "Sn", "Sn", "Sn", "Sn", "Sn", "Sn", "Sn", "Sn", "Sn", "Sn", "Sn", "Sn", "Sn", "Sn", "Sn", "Sn", "Sn", "Sn", "Sn", "Sn", "Sn", "Sn", "Sn", "Sn", "Sn", "Sn", "Sn", "Sn", "Sn", "Sn", "Sn", "Sn", "Sn", "Sn", "Sn", "Sn", "Sn", "Sn", "Sn"], "positions_angstrom": [[-6.364, -4.332, 5.5], [-11.581, -4.332, 5.5], [-6.364, -9.548, 5.5], [-11.581, -9.548, 5.5], [-9.28, -0.876, 5.501], [-4.063, -0.876, 5.501], [-9.28, -6.092, 5.501], [-4.063, -6.092, 5.501], [-7.823, -2.604, 6.505], [-2.606, -2.604, 6.505], [-7.823, -7.821, 6.505], [-13.039, -7.821, 6.505], [-10.431, -5.212, 6.503], [-5.214, -5.212, 6.503], [-10.431, -10.429, 6.503], [-5.214, -10.429, 6.503], [-6.129, -1.286, 7.402], [-0.913, -1.286, 7.402], [-6.129, -6.502, 7.402], [-11.346, -6.502, 7.402], [-9.518, -3.921, 7.402], [-4.301, -3.921, 7.402], [-9.518, -9.138, 7.402], [-14.734, -9.138, 7.402], [-6.96, -3.967, 8.287], [-12.176, -3.967, 8.287], [-6.96, -9.184, 8.287], [-12.176, -9.184, 8.287], [-8.688, -1.242, 8.285], [-3.472, -1.242, 8.285], [-8.688, -6.458, 8.285], [-3.472, -6.458, 8.285], [-10.432, -2.606, 9.237], [-5.215, -2.606, 9.237], [-10.432, -7.822, 9.237], [-5.215, -7.822, 9.237], [-7.823, -5.214, 9.245], [-13.04, -5.214, 9.245], [-7.823, -10.43, 9.245], [-13.04, -10.43, 9.245], [-6.566, -0.813, 10.221], [-1.349, -0.813, 10.221], [-6.566, -6.03, 10.221], [-11.782, -6.03, 10.221], [-9.084, -4.403, 10.221], [-3.867, -4.403, 10.221], [-9.084, -9.62, 10.221], [-14.3, -9.62, 10.221], [-9.06, -1.788, 11.123], [-3.841, -1.785, 11.115], [-9.054, -7.005, 11.097], [-3.834, -7.006, 11.098], [-6.592, -3.425, 11.112], [-11.806, -3.423, 11.113], [-6.594, -8.65, 11.104], [-11.811, -8.648, 11.109], [-10.428, -5.211, 12.073], [-5.212, -5.212, 12.071], [-10.436, -10.435, 12.088], [-15.651, -10.436, 12.087], [-7.821, -2.606, 12.116], [-2.604, -2.601, 12.111], [-7.826, -7.827, 12.099], [-13.043, -7.826, 12.104], [-8.704, -3.847, 13.07], [-3.485, -3.847, 13.059], [-8.711, -9.068, 13.052], [-13.926, -9.072, 13.053], [-6.944, -1.362, 13.068], [-1.725, -1.36, 13.068], [-6.93, -6.59, 13.046], [-12.142, -6.589, 13.051], [-9.508, -1.324, 13.954], [-4.292, -1.321, 13.929], [-9.502, -6.52, 13.873], [-4.283, -6.529, 13.865], [-6.132, -3.904, 13.906], [-11.348, -3.896, 13.924], [-6.136, -9.134, 13.909], [-11.354, -9.125, 13.916], [-7.809, -5.234, 14.851], [-13.038, -5.228, 14.845], [-7.83, -10.421, 14.881], [-13.039, -10.427, 14.889], [-10.425, -2.622, 14.83], [-5.203, -2.626, 14.806], [-10.432, -7.804, 14.766], [-5.206, -7.82, 14.76], [-9.29, -3.516, 15.856], [-4.059, -3.514, 15.818], [-9.269, -8.635, 15.793], [-14.476, -8.651, 15.785], [-6.354, -1.777, 15.836], [-1.148, -1.767, 15.853], [-6.347, -6.949, 15.779], [-11.571, -6.929, 15.788], [-16.792, -9.13, 18.787], [-14.144, -3.809, 18.809], [-14.13, -10.83, 18.487], [-11.558, -5.647, 18.724], [-19.358, -7.353, 18.834], [-22.02, -12.566, 18.917], [-16.909, -12.336, 18.879], [-14.343, -7.187, 18.8], [-14.372, -14.11, 18.789], [-11.681, -8.886, 18.855], [-19.583, -10.69, 18.54], [-16.923, -5.353, 18.65], [-19.366, -10.857, 21.549], [-16.753, -5.618, 21.627], [-16.732, -12.601, 21.836], [-14.154, -7.385, 21.754], [-11.525, -9.11, 21.789], [-8.933, -3.899, 21.79], [-16.955, -8.892, 21.748], [-19.565, -14.072, 21.782], [-14.326, -10.635, 21.502], [-11.754, -5.404, 21.684], [-19.561, -7.137, 21.776], [-22.188, -12.356, 21.85], [-16.529, -9.22, 24.736], [-13.921, -4.003, 24.736], [-13.921, -10.958, 24.736], [-11.313, -5.742, 24.736], [-19.138, -7.481, 24.736], [-21.746, -12.697, 24.736], [-17.181, -12.263, 24.736], [-14.573, -7.046, 24.736], [-14.573, -14.002, 24.736], [-11.965, -8.785, 24.736], [-19.79, -10.524, 24.736], [-17.181, -5.307, 24.736], [-19.138, -10.958, 27.67], [-16.529, -5.742, 27.67], [-16.529, -12.697, 27.67], [-13.921, -7.481, 27.67], [-11.313, -9.22, 27.67], [-8.704, -4.003, 27.67], [-17.181, -8.785, 27.67], [-19.79, -14.002, 27.67], [-14.573, -10.524, 27.67], [-11.965, -5.307, 27.67], [-19.79, -7.046, 27.67], [-22.398, -12.263, 27.67]]}, "run_times": ["search of a film's placings with PET-MAD (144 atoms): 125 s on 16 vCPUs (AMD EPYC).", "r²SCAN+rVV10 relaxation of a slab, 5 runs (48 to 144 atoms): 58 to 502 s each on 16 vCPUs (AMD EPYC, Intel Xeon).", "r²SCAN+rVV10 levels of a slab (144 atoms): 195 s on 16 vCPUs (Intel Xeon)."]}